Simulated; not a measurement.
{"property": "nucleation of a metal on a surface: a small cluster, flat against heaped", "metal": "Zn", "atoms": 3, "substrate": "monolayer 1T-SnS₂", "series": ["Zn clusters on monolayer 1T-SnS₂, by the number of atoms", "Clusters of 3 atoms on monolayer 1T-SnS₂, by the metal", "Clusters of 3 Zn atoms, by the substrate"], "slab": "It's one free-standing layer. Its cell has 48 atoms.", "method": "Plane-wave PAW DFT, with a dipole correction, a 2×2 k-mesh and 0.03 eV of Gaussian smearing, from which the energies are extrapolated to none. r²SCAN+rVV10 (cutoff 450 eV) chose the structures. PBEsol (420 eV) and rev-vdW-DF2 (420 eV) relaxed those again wherever they give a value, with no wider search. Each of these has its own lattice constant. In the DFT code each final energy had a search for lower electronic states with collinear spins, which doesn't try every magnetic order. There is no spin–orbit, zero-point or thermal term, and no vibrations were calculated. The free atom is in each method's lowest state, which needn't be the real atom's.", "search": "The learned potentials PET-MAD-S v1.6.0 and PET-OMat-S v1.0.0 (with D3) and a third one relaxed 370 random, grown and altered starts, and any that split or came within 4.3 Å of its periodic image was dropped. r²SCAN+rVV10 at 450 eV on a 1×1 k-mesh shifted off Γ began to relax 18 of their low structures, and went on with 6, of which 3 had the full settings. A potential also chose some of the relaxations' steps, but every structure here ends on DFT's own forces (at most 0.06 eV/Å, or 0.08 in the other relaxed methods).", "definitions": "A cluster is heaped if an atom sits on top of others, or stands over 1.2 Å above one and clearly further from the slab, so an upright one counts. Any other is called flat, and can be tilted, puckered or even three-dimensional. Either may be a saddle. One under which a bond of the slab has parted counts apart, as reacted. Reactions, alloying and defects weren't searched for. But for their difference, the energies are of the lower of flat and heaped, and a positive binding is a gain.", "known_errors": "This method missed our own marks against measurements. In r²SCAN+rVV10, dimers' binding on metals had a median error of 47% (0.09 eV; always guessing the measured median gives 34%), too strong in 6 of 14, with the right sign in 10 of 11 changes over 0.1 eV. Lone atoms' binding, nearly all on metals, had a median error of 26% (0.53 eV; always guessing the measured median gives 15%), too strong in 21 of 26, with the right sign in 48 of 62 changes over 0.1 eV. Whether the flat cluster of six is the lower gave the observed wetting in 50 of 59 pairs, and wrongly said 'wets' in 9 and 'does not wet' in 0, while guessing that metals alone are wetted gets 50. No nitride, silica or passivated face was among these. A search of twice the effort from another seed, on 25 random pairs of this sort, ended over 0.1 eV lower for 8 of 129 structures and as much higher for 1 (by at most 1.2 eV, or 11% of that one's binding against free atoms). It found 6 forms that the first hadn't, and missed 3. With a denser mesh (and a metal one layer thicker) or a wider sheet, the binding per atom of 12 clusters of four against free atoms moved by at most 0.09 eV (2%). Heaped less flat moved by at most 0.11 eV (10% of its mean size), but for one case whose new search missed the lowest heap, by 2.0 eV.", "doubts": ["Some of these results are doubtful; see the notes after them."], "note": "Its flat form's atoms differ in height by 1.2 Å, so that form isn't a level layer.", "energies_eV": {"heaped less flat, for the whole cluster (positive if flat is lower)": {"r²SCAN+rVV10": 0.0, "PBEsol": 0.0, "rev-vdW-DF2": 0.0}, "binding per atom, against lone adatoms": {"r²SCAN+rVV10": 0.39, "PBEsol": 0.2, "rev-vdW-DF2": 0.22}, "binding of the last atom, against a lone adatom": {"r²SCAN+rVV10": 0.5, "PBEsol": 0.38, "rev-vdW-DF2": 0.21}, "energy per atom over the bulk metal": {"r²SCAN+rVV10": 0.85, "PBEsol": 0.69, "rev-vdW-DF2": 0.49}, "binding per atom, against free atoms": {"r²SCAN+rVV10": 0.83, "PBEsol": 0.9, "rev-vdW-DF2": 0.61}}, "agreement_on_the_sign": {"heaped less flat, for the whole cluster (positive if flat is lower)": "too close to tell, as a value is within 0.05 eV of zero", "binding per atom, against lone adatoms": "all 3 methods agree"}, "structures_in_r²SCAN+rVV10": {"surface_cell_ang": [[14.62, 0.0], [7.31, 12.66]], "flat": {"shape": "planar", "raised_atoms": 0, "distances_between_neighbours_ang": [2.37, 2.37], "each_atom's_nearest_in_the_slab_ang": ["S 2.38, S 2.55", "S 2.96", "S 2.38, S 2.56"], "heights_over_the_clean_slab's_highest_atom_but_H_ang": [1.53, 2.71, 1.53], "largest_move_of_a_slab_atom_but_H_ang": 0.08, "bader_charge_e": 1.2, "atoms'_Hirshfeld_moments_muB": [0.0, 0.0, 0.0], "moment_of_the_cell_muB": 0.0, "work_function_eV": 4.54, "binding_within_the_cluster_lifted_off_and_frozen_eV": -0.11, "binding_of_that_frozen_cluster_to_the_slab_eV": 2.61, "distance_to_its_periodic_image_ang": 10.5, "atoms_from_its_middle_ang": ["Zn -1.03 -1.78 -0.40", "Zn 0.00 0.00 0.79", "Zn 1.03 1.78 -0.39"], "nearest_slab_atoms_ang": ["S -2.70 -2.60 -1.87", "S 0.91 3.64 -1.87", "S 0.86 -2.61 -1.90", "S 2.69 0.56 -1.90", "S -0.95 0.55 -1.96"]}, "heaped": {"shape": "planar", "raised_atoms": 1, "distances_between_neighbours_ang": [2.37, 2.37], "each_atom's_nearest_in_the_slab_ang": ["S 2.37, S 2.59", "S 2.96", "S 2.38, S 2.53"], "heights_over_the_clean_slab's_highest_atom_but_H_ang": [1.55, 2.72, 1.52], "largest_move_of_a_slab_atom_but_H_ang": 0.09, "bader_charge_e": 1.2, "atoms'_Hirshfeld_moments_muB": [0.0, 0.0, 0.0], "moment_of_the_cell_muB": 0.0, "work_function_eV": 4.54, "binding_within_the_cluster_lifted_off_and_frozen_eV": -0.11, "binding_of_that_frozen_cluster_to_the_slab_eV": 2.61, "distance_to_its_periodic_image_ang": 10.5, "atoms_from_its_middle_ang": ["Zn 2.06 -0.03 -0.38", "Zn -0.01 0.00 0.79", "Zn -2.05 0.02 -0.41"], "nearest_slab_atoms_ang": ["S 3.60 -1.04 -1.87", "S -3.61 -1.03 -1.87", "S -1.84 2.05 -1.90", "S 1.82 2.05 -1.90", "S 0.00 -1.10 -1.96"]}}, "lone_adatom": {"binding_against_the_free_atom_eV": {"r²SCAN+rVV10": 0.44, "PBEsol": 0.7, "rev-vdW-DF2": 0.39}, "in_r²SCAN+rVV10": {"each_atom's_nearest_in_the_slab_ang": ["S 2.36, S 2.36, S 2.36"], "heights_over_the_clean_slab's_highest_atom_but_H_ang": [1.12], "largest_move_of_a_slab_atom_but_H_ang": 0.08, "bader_charge_e": 0.72, "atoms'_Hirshfeld_moments_muB": [0.0], "moment_of_the_cell_muB": 0.0, "highest_filled_and_lowest_empty_level_on_the_mesh_from_the_vacuum_eV": [-5.13, -4.86]}}, "free_atom's_unpaired_electrons": {"r²SCAN+rVV10": 0.0, "PBEsol": 0.0, "rev-vdW-DF2": 0.0, "HSE06+D3(BJ)": 0.0}, "bulk_metal_cohesive_energy_eV": {"r²SCAN+rVV10": 1.69, "PBEsol": 1.58, "rev-vdW-DF2": 1.1}, "clean_slab_in_r²SCAN+rVV10": {"band_edges_from_the_vacuum_on_a_3x3_mesh_through_Gamma_eV": [-7.12, -5.16]}, "other_runs": "Those of the lone adatom, the clean slab and the other references are in this pair's record of two atoms, and each smaller cluster's in its own.", "notes_on_the_results": {"doubts": ["With 1 Zn a reacted structure lies lower in r²SCAN+rVV10, so the intact ones that the energies use are only metastable."]}, "run_times": ["relaxations with a learned potential, and not DFT, 4 runs (51 atoms): 1 to 11 s each on one shared H100.", "search for a cluster's structures on the learned potential PET-MAD-S v1.6.0 (51 atoms): 142 s on 8 vCPUs (Intel Xeon).", "search for a cluster's structures on the learned potential PET-OMat-S v1.0.0 (51 atoms): 121 s on 8 vCPUs (Intel Xeon).", "r²SCAN+rVV10 points of a first look at a cluster, in the DFT code, 11 runs (51 atoms): 10 to 18 s each on one H100.", "r²SCAN+rVV10 points of a first look at a cluster (first steps chosen on PET-MAD-S v1.6.0, corrected to them), in the DFT code, 4 runs (51 atoms): 18 to 21 s each on one H100.", "r²SCAN+rVV10 points of a first look at a cluster (first steps chosen on PET-OMat-S v1.0.0, corrected to them), in the DFT code, 3 runs (51 atoms): 16 to 17 s each on one H100.", "r²SCAN+rVV10 points that relax a cluster (first steps chosen on PET-MAD-S v1.6.0, corrected to them), in the DFT code, 2 runs (51 atoms): 17 to 18 s each on one H100.", "r²SCAN+rVV10 points that relax a cluster, in the DFT code, 3 runs (51 atoms): 10 to 14 s each on one H100.", "r²SCAN+rVV10 points that relax a cluster (first steps chosen on PET-OMat-S v1.0.0, corrected to them), in the DFT code (51 atoms): 19 s on one H100.", "r²SCAN+rVV10 points that relax a cluster, with the search for lower states, in the DFT code, 2 runs (51 atoms): 21 to 29 s each on one H100.", "r²SCAN+rVV10 points that relax a cluster, with the search for lower states (first steps chosen on PET-MAD-S v1.6.0, corrected to them), in the DFT code (51 atoms): 62 s on one H100.", "PBEsol points that relax a cluster, with the search for lower states (first steps chosen on PET-MAD-S v1.6.0, corrected to them), in the DFT code (51 atoms): 21 s on one H100.", "rev-vdW-DF2 points that relax a cluster, with the search for lower states (first steps chosen on PET-MAD-S v1.6.0, corrected to them), in the DFT code (51 atoms): 34 s on one H100.", "r²SCAN+rVV10 single points of a cluster lifted off its slab, with the search for lower states, in the DFT code, 2 runs (3 atoms): 9 to 10 s each on one H100.", "PBEsol points that relax a cluster, with the search for lower states, in the DFT code (51 atoms): 13 s on one H100.", "rev-vdW-DF2 points that relax a cluster, with the search for lower states, in the DFT code (51 atoms): 15 s on one H100."]}